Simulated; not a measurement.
{"formula": "ScSn3", "space_group": "Cmcm", "property": "surface energy and work function", "of": {"face": "(0 0 1)", "termination": "ScSn3, with ScSn3 at 2.16 Å beneath it as cut"}, "method": {"name": "r²SCAN on a slab", "program": "dft", "known_error": "In our r²SCAN tests, work functions were 0.2 eV too low on average and up to 0.7 (37 faces of 16 crystals), and five elements' mean surface energies within 21% of measurement; compounds' are untested."}, "notes": ["The surface stress is rough: in our test on one face of a metal, it went from 0.8 to 1.9 N/m with the mesh and the thickness.", "The cut breaks 15.3 Sn–Sn (2.94 to 3.59 Å) and 13.1 Sc–Sn (3.10 to 3.12 Å) bonds per nm², for the two new faces together.", "The slab is bare and stoichiometric. A learned potential (PET-OMat) chose its cut and starting positions, from which r²SCAN relaxed it. A reconstruction may have been missed, and no other thickness was tried.", "The values leave out spin–orbit coupling.", "The remaining notes are on the crystal's structure and ground state.", "r²SCAN puts grey tin, the reference for Sn, about 0.1 eV per atom too far below white tin, the metal (against the real difference in Mehl et al., arXiv:2010.07168). So a metal's formation energy can be about 0.1 eV too high for each Sn atom, as our fit to measured intermetallics also finds, with a wide scatter. That changes its energy above the hull only where elemental Sn is a competing phase."], "values": {"surface_energy_J_per_m2": 0.77, "work_function_eV": 4.19, "tensile_surface_stress_averaged_over_directions_N_per_m": 1.2, "outer_atoms_move_out_from_slab_middle_A": {"Sc": -0.16, "Sn": {"least": -0.04, "greatest": 0.23}}}, "structure": {"cell": {"a": 4.289, "b": 21.336, "c": 4.317}, "sites": [["Sc", "4c", 0, 0.0759, 0.25], ["Sn", "4c", 0, 0.4531, 0.25], ["Sn", "4c", 0, 0.6813, 0.25], ["Sn", "4c", 0, 0.8184, 0.25]], "relaxed_in": "r²SCAN", "starting_structure": "a calculated one from the Alexandria database", "slab": {"atoms": 24, "thickness_A": 13.0, "surface_cell": {"a": 4.29, "b": 10.88, "gamma": 101.4}}}, "ground_state": {"method": "r²SCAN", "program": "dft", "energy_above_hull_meV_per_atom": 27, "magnetic_order": "none"}, "run_times": {"this_property": ["The learned potential PET-OMat, first guess at the structure, which DFT may not use (8 atoms): 10 s on 4 vCPUs (AMD EPYC).", "The learned potential PET-OMat, screening and relaxations of candidate slabs, 3 runs (at most 112 atoms): from 25 s (1 face) to 3.8 min (14 faces) on 16 vCPUs (AMD EPYC), summing to 4.9 min.", "r²SCAN relaxation in a fixed cell, 4 runs (cell with vacuum): from 9 s (8 atoms, 81 k-points, 4 steps) to 62 s (24 atoms, 36 k-points, 9 steps) on 16 vCPUs (AMD EPYC), summing to 2.8 min.", "r²SCAN single point (8 atoms, 169 k-points, cell with vacuum): 46 s on 4 vCPUs (Intel Xeon).", "r²SCAN single point, 6 runs: from 14 s (8 atoms, 1,040 k-points) to 49 s (8 atoms, 1,183 k-points) on 16 vCPUs, summing to 3.0 min.", "Together these used 2.9 vCPU-hours.", "These runs were for 4 cuts of its faces together."]}}